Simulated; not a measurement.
{"formula": "Pd6CuSb2", "space_group": "C2/m", "property": "orbital make-up of the electronic states", "method": {"name": "r²SCAN, with Löwdin's projections of the states", "program": "our DFT code", "known_error": "In our tests on 61 crystals, our DFT code and VASP agreed within 0.05 eV on a centre and 1 point on a share nine times in ten, but another choice of orbitals often changes a share by 10 to 60% of itself, and typically moves a centre by 0.1 eV, or by 0.3 for an early metal's d and 0.7 for a metal's p."}, "notes": ["Our DFT code projects the states on free atoms' orbitals, made orthogonal by Löwdin's method, and our own script averages over energy, so counts and shares are approximate.", "A shell's centre is the mean energy of the middle 80% of its filled states, over all its element's atoms, and its marks are the means around their 10% and 90% points. Its count includes its share of the bonds, so a formally empty shell has one too.", "Energies are from the Fermi level, and states are counted down to −12 eV, or −17 for Sb 5s and Sb 5p. A shell may have gaps between its marks, so its centre is a mean and needn't be a level. Weight in a distant band can pull a mark far out, and the centre too.", "Densities of states are of both spins, and are converged to about 5%, except beside narrow peaks and in dips. Those at the Fermi level are averaged over about 0.1 eV, so beside a steep edge they take in its tail.", "The rest of the states lies in shells that aren't named, such as most elements' outer s, or in no orbital, as between the atoms. Most metals' empty p shells aren't projected on, so their neighbours' counts and shares take in part of that weight.", "These states are calculated without spin–orbit coupling, which would split Sb 5p."], "structure": {"cell": {"a": 8.554, "b": 4.172, "c": 8.244, "beta": 103.92}, "sites": [["Pd", "4i", -0.0007, 0, 0.682], ["Pd", "4i", 0.3358, 0, 0.4362], ["Pd", "4i", 0.3489, 0, 0.087], ["Cu", "2a", 0, 0, 0], ["Sb", "4i", 0.3212, 0, 0.7577]], "relaxed_in": "r²SCAN", "starting_structure": "a calculated one from the Alexandria database"}, "values": {"filled_shells": {"Pd 4d": {"electrons_per_atom": 9.4, "centre_eV": -3.06, "lower_mark_eV": -5.1, "upper_mark_eV": -1.3}, "Cu 3d": {"electrons_per_atom": 9.8, "centre_eV": -2.43, "lower_mark_eV": -4.0, "upper_mark_eV": -1.4}, "Sb 5s": {"electrons_per_atom": 1.5, "centre_eV": -10.45, "lower_mark_eV": -11.5, "upper_mark_eV": -3.2}, "Sb 5p": {"electrons_per_atom": 3.3, "centre_eV": -4.67, "lower_mark_eV": -6.5, "upper_mark_eV": -0.9}}, "states_at_the_fermi_level_per_eV_per_atom": 0.38, "mean_states_per_eV_per_atom_in_ranges_from_the_fermi_level": {"−1.5 to 0 eV": 0.78, "−0.3 to 0 eV": 0.39, "0 to 0.3 eV": 0.38, "0 to 1.5 eV": 0.34}, "shares_at_the_fermi_level_percent": {"Pd 4d": 50, "Sb 5p": 24, "Sb 5s": 6, "Cu 3d": 4, "the rest": 16}, "states_at_the_fermi_level_per_eV_per_atom_of_its_element": {"Pd 4d": 0.29, "Cu 3d": 0.15, "Sb 5s": 0.1, "Sb 5p": 0.41}}, "ground_state": {"method": "r²SCAN", "program": "our DFT code", "energy_above_hull_meV_per_atom": 37, "magnetic_order": "none"}, "notes_on_the_results": {"notes": ["Within 1.5 eV of the Fermi level the density of states, per eV and atom and averaged over about 0.1 eV, is highest (1.48) at the lower end of that range. Within 1.5 eV of the Fermi level it is lowest (0.25) at +1.40 eV."]}, "run_times": {"this_property": ["Our DFT code, r²SCAN single point with density of states (9 atoms, 500 k-points, 2,592-point k-mesh for the density of states): 40 s on 16 vCPUs (AMD EPYC)."]}}